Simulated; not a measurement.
{"formula": "CaB4S7", "space_group": "Pmn2_1", "property": "point defect", "of": {"defect": "Be on B's site", "site": ["B", "4b", 0.2475, 0.1744, 0.389]}, "method": {"name": "r²SCAN supercell at one k-point, searched from several starting structures in PBEsol, corrected for its size, and set against HSE06's band edges", "program": "VASP 6.6.1, with our DFT code for the band edges and the permittivity, and pydefect 0.10.1 for the correction", "known_error": "Twenty-four acceptors' levels were 0.26 eV from measured ones on average, and mostly too deep, and localised holes were up to 0.8 eV too deep; formation energies were 0.5 eV off for Schottky and Frenkel pairs, nearly all in halides, and a like calculation of neutral oxygen vacancies was 0.8 eV off."}, "notes": ["The remaining notes are on the crystal's structure and ground state.", "The gap in r²SCAN is typically 20 to 30% too narrow, by our tests."], "caution": "Some of these results are doubtful; see the notes after them.", "values": {"host_band_gap_eV": 3.77, "stable_charges": [0, -1], "further_charges_may_be_stable": true, "transition_levels": [{"charges": "0/-1", "above_valence_band_eV": 0.64, "below_conduction_band_eV": 3.14, "kind": "hole localised at the defect"}], "formation_energy_with_fermi_level_at_valence_band_top_eV": {"+1": 1.24, "0": 1.22, "-1": 1.86}, "formation_energy_with_fermi_level_in_mid_gap_eV": -0.03, "growth_for_these_energies": {"favours_the_defect": "most", "chemical_potentials_from_elements_at_0_K_eV": {"Be": -2.19, "B": -0.87}, "in_equilibrium_with": ["the phases into which the crystal would decompose, in its place", "solid B₂S₃ from our own calculations", "solid BS₂", "solid BeS from the Materials Project"]}, "unpaired_electrons": {"0": 1, "-1": 0}, "capture_of_a_carrier": {"charge_before": 0, "captures": "electron", "zero_phonon_line_eV": 3.14, "relaxation_energy_eV": 0.58, "mean_phonon_energy_meV": 46, "huang_rhys_factor": 12.6, "classical_barrier_to_nonradiative_capture_eV": 2.8, "emission_peak_if_radiative_eV": 2.56, "emission_width_at_300_K_eV": 0.46}}, "structure": {"cell": {"a": 13.165, "b": 5.469, "c": 5.27}, "sites": [["Ca", "2a", 0, 0.1569, 0], ["B", "4b", 0.1228, 0.6694, 0.3721], ["B", "4b", 0.2475, 0.1744, 0.389], ["S", "2a", 0, 0.8238, 0.4878], ["S", "4b", 0.1232, 0.3328, 0.4668], ["S", "4b", 0.1255, 0.7124, 1.0106], ["S", "4b", 0.2402, 0.8385, 0.5111]], "relaxed_in": "r²SCAN", "starting_structure": "a calculated one from the Alexandria database"}, "ground_state": {"method": "r²SCAN", "program": "our DFT code", "energy_above_hull_meV_per_atom": 43, "magnetic_order": "none"}, "notes_on_the_results": {"notes": ["Charges from +3 to −1 were calculated, in a supercell of 96 atoms whose images lie 10.9 Å apart. There, at one mean-value k-point, away from Γ, VASP relaxed 15 defect structures with PBEsol, and then, with r²SCAN, the best at each charge that the defect held. A relaxation stops, often at its first step in the second functional, once it is predicted to gain under 4 meV more in the first or 8 meV in the second, and that gain is counted. One that runs out of steps may have up to 50 meV left. The size correction (after Kumagai and Oba) uses a static permittivity of 11.1 to 17.9 by axis. Of two sites it is on the one that is lowest at a charge of −1, by 0.27 eV in PBEsol. Its other charges were started only there, and on another site its levels may differ.", "Aligned by the mean electrostatic potential, HSE06's valence-band top lies 0.44 eV below r²SCAN's, and its conduction-band bottom 0.23 eV above r²SCAN's, whose gap is 3.11 eV with the supercell's settings. Unless it is said below, a deep level stays put while those edges move, so its depth changes by that edge's shift.", "At the level (0/−1) the hole is localised on a pair of S that were 3.06 Å apart. Its energy is taken from the orbital that it empties, in the distorted cell with that orbital filled, since r²SCAN would spread it out, and moves with the valence-band top from r²SCAN to HSE06. It isn't known whether the defect can turn positive, since no starting structure put a second hole into the first one's distortion.", "At a charge of −1, it has 4 S at 2.02 to 2.11 Å, where B had 4 S at 1.90 to 2.00 Å. At a charge of 0 the defect has the localised hole. It is shared by two S, which close from 3.06 to 2.87 Å and hold 44% and 28% of its orbital.", "At a charge of +1 it or the atoms near it can rearrange, but the best such structure that was found misses being stable by 0.01 eV where it comes nearest: it has 4 S at 1.95 to 2.07 Å, where B had 4 S at 1.90 to 2.00 Å, and lies 0.4 Å off the site, and 2 S atoms have moved 0.7 to 0.8 Å off their sites, and two S have formed a bond of 2.17 Å.", "These energies put the crystal 43 meV per atom above its competing phases of other formulas, so it is taken as level with them, which narrows the chemical potentials' range or fixes them.", "At a charge of 0 the defect can capture an electron from the conduction-band bottom, which frees 3.14 eV. The atoms then move, by 3.6 amu^½ Å in mass-weighted distance, and give 0.58 eV to phonons, so the emission peaks at 2.56 eV. Of that relaxation, 0.15 eV is the correction for the cell's size, mostly for the ions' polarisation beyond it. The motion and its forces are only those within the cell. By the forces that set off that motion, the phonons' mean energy is 46 meV, and so the Huang–Rhys factor is 13. That makes the band 0.39 eV wide at half its height in the cold, and 0.46 eV at 300 K. The two states' parabolas cross 2.8 eV up, which is the classical barrier to capture without light. Any error in HSE06's gap passes into these energies. Stiff modes rule the phonons' mean energy, so the Huang–Rhys factor is a lower bound. In our tests in GaN, this method's emission peaks were 0.15 to 0.9 eV too low.", "By this method a hole also traps itself in the perfect crystal, by 0.28 eV, so no more than the rest of its depth binds it to the defect.", "With the Fermi level less than 1.92 eV below the conduction-band bottom its energy is below zero, so it would form until it had pushed the Fermi level back.", "Only the nearest neighbours are listed, so longer bonds may be left out. HSE06 often makes so wide a gap too narrow, by a few tenths of an eV or, in the widest, by over 2 eV, so levels may lie further from one edge or both than is given, and one just inside the true gap may be missed. The edges' error also passes into the formation energies of charged states, and of those with a shallow or localised carrier."]}, "run_times": {"this_property": ["Our DFT code, r²SCAN single point (24 atoms, 36 k-points): 22 s on 4 vCPUs (Intel Xeon).", "Our DFT code, HSE06 single point with band energies (24 atoms, 18 k-points, bands at 6 k-points): 99 s on 16 vCPUs (AMD EPYC).", "Our DFT code, r²SCAN single point with band energies (24 atoms, 64 k-points, bands at 4 k-points): 52 s on 4 vCPUs (Intel Xeon).", "Our DFT code, r²SCAN DFPT Γ-point phonons, permittivity and Born charges with their ground state (24 atoms, 36 k-points, further k-points of its own for the field's response): 71 s on 16 vCPUs (AMD EPYC).", "Our DFT code, r²SCAN DFPT Γ-point phonons with their ground state (24 atoms, 100 k-points): 90 s on 16 vCPUs (AMD EPYC).", "pydefect, finite-size charge corrections, 18 runs: 2 to 6 s each on 4 vCPUs, summing to 57 s.", "Its runs, timed or not, include those on the perfect crystal, and any on an element, but not those behind its hull of competing phases."]}}